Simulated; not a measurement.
{"formula": "NaCeS2", "space_group": "R-3m", "property": "band gap and magnetic moments under pressure", "method": {"name": "r²SCAN, from cells of slightly less and more volume with the shape and atoms relaxed, at 0 K", "program": "dft", "known_error": "In our tests of r²SCAN on nine mostly stiff crystals without moments, the gap's dE/d ln V was on average 1.0 eV from the measured one and its dE/dP 7 meV per GPa, though a soft crystal's error per GPa can be many times that, and those tests say nothing of a magnet's slopes."}, "notes": ["The remaining notes are on the crystal's structure and ground state.", "r²SCAN leaves the 4f electron of trivalent Ce at the Fermi level, which can make an insulator a metal. A partly filled 4f shell has several states in r²SCAN, and a calculation can end in one that is up to 0.1 eV per atom above the lowest.", "r²SCAN can choose the wrong magnetic order, or give one to a crystal that really has none."], "caution": "Some of these results are doubtful; see the notes after them.", "values": {"gap_slope_with_pressure_meV_per_GPa": null, "gap_slope_with_log_volume_eV": null, "least_direct_gap_slope_with_log_volume_eV": null, "log_moment_slope_with_log_volume": 0.06, "hydrostatic_bulk_modulus_GPa": 40.5}, "structure": {"cell": {"a": 4.17, "c": 19.843}, "sites": [["Na", "3a", 0, 0, 0], ["Ce", "3b", 0, 0, 0.5], ["S", "6c", 0, 0, 0.245]], "relaxed_in": "r²SCAN", "starting_structure": "a calculated one from the Materials Project"}, "ground_state": {"method": "r²SCAN", "program": "dft", "energy_above_hull_meV_per_atom": 0, "band_gap_eV": 0.84, "magnetic_order": "ferromagnetic", "kind_of_order_is_decided_in_this_method": false}, "notes_on_the_results": {"notes": ["With 2% less and more volume (steps of 0.02 in ln V), and the shape and atoms relaxed, in the same magnetic order, the pressure changes by +0.85 and −0.77 GPa, which is a bulk modulus of 40.5 GPa. Each 1% of volume changes a by 0.23% and c by 0.54%.", "The r²SCAN gap changes by −80 meV when squeezed and by +45 meV when stretched. Those make no single slope. The squeezed side alone gives a dE/d ln V of 3.99 eV and the stretched side 2.25, and neither counts as a result.", "The least direct gap changes by −78 meV when squeezed and by +37 meV when stretched. Those make no single slope. The squeezed side alone gives a dE/d ln V of 3.92 eV and the stretched side 1.85, and neither counts as a result.", "The integral of the spin density's size, which is 0.28 μB per atom, changes by −0.12% when squeezed and by +0.12% when stretched, so d ln m/d ln V is 0.06. The net moment doesn't change.", "The remaining notes are on the crystal's structure and ground state.", "Learned potentials relaxed some other structures of this formula and put them higher, and DFT didn't calculate them, so one may still be lower.", "The magnetic order is undecided, since the lowest states are too close to rank with confidence.", "The gap depends on the order: in r²SCAN and on the same k-points, another state, with opposed spins and no net moment, has a gap that is 0.06 eV wider.", "Beside the open 4f shell of trivalent Ce, the gap in r²SCAN usually opens at the 4f levels, and one of this size was typically a third of HSE06's in our tests."]}, "run_times": {"this_property": ["r²SCAN relaxation in a fixed cell, 5 runs (4 atoms, 392 k-points, spin-polarised): from 23 s (1 step) to 50 s (3 steps) on 4 vCPUs (Intel Xeon), summing to 3.2 min.", "r²SCAN single point with band energies, 3 runs (4 atoms, 392 k-points, spin-polarised): from 30 s to 33 s (both of those: bands at 42 k-points) on 4 vCPUs (Intel Xeon), summing to 93 s.", "Together these used 19 vCPU-minutes."]}}